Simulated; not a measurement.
{"material": "amorphous SiO₂/largely crystalline HfO₂ with an oxide layer of 50% Li and 50% Sn, at 3.6×10¹⁴ cations/cm²", "family": "thinner and thicker dipole layers between amorphous silica and largely crystalline hafnia", "design": {"dopant": "Sn", "codopant": "Li", "share": 50, "cations": 4}, "added_cations_1e14_per_cm2": {"Li": 1.81, "Sn": 1.81}, "method": "Learned potentials made this structure. NEP89 quenched the two films, and PET-MAD relaxed them, and then, with every mass set to 25 u, melted the middle of the stack at 5000 K, held it at 3200 K for 4.5 ps, cooled it to 1400 K in 9 ps and then to 100 K, and relaxed it. r²SCAN at 500 eV (PAW, Γ point, dipole correction) then relaxed it for up to 12 steps, towards 0.12 eV/Å. Atoms tagged 0 stayed where the potentials put them, and those tagged 2 moved as one body. The undoped stacks' and crystalline oxides' values were calculated beforehand in the DFT code, with the same PAW files. A threshold shift is the vacuum step of a blank, which is the same stack with a layer of HfO₂, less this stack's. The blank's layer has as many cations as this one. What HSE06 adds to the blank is taken from a blank with eight. No cell was tested for whether bonds still join the silica to the hafnia.", "check_against_measurements": "At this dose the method failed its check. With La, Al and Y, mean shifts from the blank were 0.165 V off, where predicting no shift gives 0.166, though the three came out in the measured order. From the stack with no layer, which wasn't the check's zero, they were 0.05 V off. The measured values were interpolated or scaled from other doses, and the other elements and quantities are unchecked at this one. No measured shift was compared for Li. No measured shift was compared for Sn.", "limits": "There is no silicon channel, gate metal or fixed charge, and the layer was put at the interface by hand. The potentials have no explicit long-range electrostatics. PET-MAD's energies favour large dipoles more than r²SCAN's do, so it probably exaggerates differences between layers. The slab's free faces can set its gap. The melt's height is fixed by an assumed volume for each oxide, which the added thickness mostly repeats.", "note": "This is one small glass. Its step scatters from glass to glass by 0.6 to 1.2 V, depending on the layer, so only the mean of many is a prediction. A state's shares are as the DFT code divides it among the atoms, and another division would give other shares.", "zero_of_the_shifts": "The blank only adds HfO₂ to HfO₂, which should shift nothing, yet its vacuum step lies 0.21 ± 0.05 V from that of the stack with no layer, for an unknown cause. So the zero of these shifts is unsure by about that much, and those from the blank were mostly more negative than the measured ones.", "threshold_shift_of_all_cells_V": {"mean": -0.306, "standard_error": 0.077, "cells": 124, "mean_from_the_stack_with_no_layer": -0.094}, "r2SCAN": {"vacuum_step_hafnia_less_silica_eV": -0.716, "slab_gap_eV": 2.734, "highest_filled_state_shares": {"O": 0.95, "Si": 0.0, "Hf": 0.04, "Li": 0.0, "Sn": 0.0}, "lowest_empty_state_shares": {"O": 0.53, "Si": 0.06, "Hf": 0.05, "Li": 0.0, "Sn": 0.36}, "threshold_shift_V": -0.201, "largest_force_left_eV_per_angstrom": 0.076, "dopants": {"Li": {"effective_coordination_number": 3.12, "oxygen_bond_angstrom": 1.951, "share_of_its_oxygens_on_Si": 0.0, "share_of_its_oxygens_on_Hf": 1.0}, "Sn": {"effective_coordination_number": 4.89, "oxygen_bond_angstrom": 2.014, "share_of_its_oxygens_on_Si": 0.4, "share_of_its_oxygens_on_Hf": 0.6}}, "Si_O_Si_bridges": 43, "oxygens_on_one_Si": 10, "O_O_bonds": 0}, "structure_from_the_learned_potentials": {"cell_angstrom": [10.5, 10.5, 27.0], "elements": "O Si O O O O O O Si Si O O O Si O O O Si O O Si O O O Si Si O Si Si Si Si O O O O O O Si Si O Si O Si O O O O O Si Si O O O Si O O O Si O O Si O Si O O Si Si O O O O O Hf O O O Hf O O O O O O O O O Hf O Hf O O O O O O O Hf O O O O O Hf O Hf O O O Hf O Hf Hf Hf O O O Hf O Hf Hf O O O Hf Hf O Hf O Hf O O Hf O O O Hf O Hf Hf Hf O Hf O O O Li Sn O O Sn Li O O", "tags": "110000110001111101010001101100011000100010010101110001001001010101101000212111222211222212122122111221111212222212121111211221222122111112122111111111111", "positions_angstrom": [[8.663, 3.474, 11.949], [0.797, 1.094, 9.097], [7.84, 9.416, 5.508], [8.157, 5.403, 7.297], [1.144, 0.239, 5.754], [3.814, 4.537, 5.495], [7.264, 9.107, 9.924], [6.776, 1.083, 9.54], [5.002, 1.686, 6.03], [2.759, 5.348, 6.457], [5.724, 2.92, 5.284], [4.938, 1.665, 11.984], [4.822, 10.104, 10.097], [4.743, 0.066, 11.675], [7.405, 5.632, 11.137], [5.721, 7.101, 12.371], [7.448, 3.324, 8.805], [8.839, 4.96, 11.217], [1.737, 1.59, 7.876], [7.703, 2.472, 14.636], [8.158, 5.497, 5.669], [0.932, 2.723, 5.556], [3.029, 6.828, 5.876], [9.37, 4.875, 9.691], [8.495, 9.282, 10.954], [9.995, 9.21, 8.56], [9.761, 8.694, 10.085], [1.984, 3.7, 13.181], [6.322, 9.556, 6.074], [4.019, 7.942, 6.492], [8.679, 4.283, 8.347], [5.17, 5.886, 9.904], [9.829, 5.737, 12.23], [1.177, 5.092, 6.356], [6.14, 9.698, 7.691], [0.122, 8.522, 5.511], [0.794, 0.27, 12.559], [4.744, 5.787, 8.354], [5.435, 4.437, 5.738], [9.903, 0.354, 8.609], [5.834, 5.789, 11.402], [5.652, 0.36, 5.413], [0.051, 3.935, 6.134], [5.216, 4.432, 12.071], [9.838, 3.474, 7.529], [4.93, 3.072, 9.859], [8.956, 8.503, 7.547], [1.602, 0.042, 10.07], [1.804, 9.867, 11.528], [6.113, 2.42, 8.935], [4.578, 7.365, 7.928], [5.369, 8.294, 5.66], [9.338, 4.465, 5.18], [6.634, 8.367, 12.929], [8.583, 6.984, 5.269], [2.973, 9.179, 6.401], [0.318, 2.267, 10.113], [1.333, 9.26, 6.358], [5.412, 1.902, 7.575], [3.254, 10.19, 12.121], [9.041, 8.372, 5.925], [5.839, 9.741, 12.521], [1.845, 1.586, 6.257], [9.871, 2.316, 18.153], [5.596, 4.886, 7.301], [4.442, 3.129, 11.442], [6.21, 10.097, 9.244], [3.397, 1.702, 5.847], [8.799, 0.292, 11.465], [3.217, 5.222, 8.04], [0.969, 8.95, 7.915], [6.674, 5.241, 5.04], [6.516, 7.61, 21.534], [2.705, 2.859, 14.313], [10.472, 5.871, 21.907], [1.21, 6.088, 17.677], [9.955, 1.857, 11.772], [3.815, 2.521, 18.267], [2.414, 9.367, 21.954], [5.218, 9.358, 21.904], [2.732, 4.112, 20.13], [0.013, 4.123, 19.944], [9.438, 7.583, 16.237], [4.061, 5.777, 18.32], [2.414, 5.861, 21.948], [7.988, 0.613, 20.143], [6.514, 0.61, 21.53], [7.66, 9.363, 21.96], [5.222, 3.993, 17.875], [0.019, 0.614, 19.947], [4.264, 9.243, 18.333], [10.464, 2.374, 21.898], [2.738, 0.612, 20.139], [6.931, 0.173, 16.663], [5.269, 7.604, 19.945], [7.991, 7.617, 20.15], [5.209, 7.426, 17.811], [1.772, 3.73, 16.843], [8.1, 8.331, 12.185], [5.262, 4.109, 19.938], [2.408, 2.366, 21.949], [0.392, 3.114, 13.167], [0.074, 0.478, 17.718], [0.049, 8.301, 13.924], [0.766, 10.036, 14.513], [0.021, 7.628, 19.954], [2.846, 3.36, 11.778], [7.985, 4.118, 20.137], [3.852, 5.861, 20.421], [7.655, 2.363, 21.949], [9.103, 5.867, 20.433], [1.264, 4.115, 21.527], [6.229, 1.86, 15.887], [5.267, 0.606, 19.943], [9.746, 10.444, 15.836], [5.217, 5.854, 21.899], [0.182, 4.262, 17.764], [7.072, 7.875, 17.169], [0.115, 7.654, 17.876], [8.043, 9.198, 16.056], [5.213, 2.362, 21.896], [6.67, 2.607, 17.645], [2.458, 9.275, 14.771], [1.27, 7.617, 21.537], [1.265, 0.616, 21.532], [3.952, 7.715, 16.334], [3.854, 9.362, 20.426], [7.66, 5.86, 21.958], [9.098, 2.367, 20.424], [7.019, 8.526, 14.48], [10.47, 9.375, 21.918], [3.849, 2.363, 20.419], [1.646, 0.841, 16.35], [4.819, 3.42, 15.953], [9.526, 4.425, 16.071], [8.866, 3.951, 14.222], [4.342, 0.783, 15.978], [6.51, 4.111, 21.526], [3.229, 9.598, 16.605], [9.107, 9.367, 20.438], [2.739, 7.615, 20.142], [8.101, 6.041, 16.487], [7.77, 5.476, 14.55], [9.206, 5.87, 18.29], [9.297, 9.454, 18.266], [6.55, 0.778, 18.504], [0.811, 6.929, 12.787], [6.378, 5.552, 17.314], [1.877, 5.353, 13.34], [3.046, 2.376, 16.24], [2.828, 6.004, 16.853], [1.605, 8.256, 11.558], [1.406, 9.198, 17.622]]}, "structure_after_r2SCAN": {"cell_angstrom": [10.5, 10.5, 27.0], "elements": "O Si O O O O O O Si Si O O O Si O O O Si O O Si O O O Si Si O Si Si Si Si O O O O O O Si Si O Si O Si O O O O O Si Si O O O Si O O O Si O O Si O Si O O Si Si O O O O O Hf O O O Hf O O O O O O O O O Hf O Hf O O O O O O O Hf O O O O O Hf O Hf O O O Hf O Hf Hf Hf O O O Hf O Hf Hf O O O Hf Hf O Hf O Hf O O Hf O O O Hf O Hf Hf Hf O Hf O O O Li Sn O O Sn Li O O", "tags": "110000110001111101010001101100011000100010010101110001001001010101101000212111222211222212122122111221111212222212121111211221222122111112122111111111111", "positions_angstrom": [[8.808, 3.331, 11.894], [0.839, 1.031, 9.096], [7.84, 9.416, 5.508], [8.157, 5.403, 7.297], [1.144, 0.239, 5.754], [3.814, 4.537, 5.495], [7.332, 9.055, 9.859], [6.837, 1.049, 9.507], [5.002, 1.686, 6.03], [2.759, 5.348, 6.457], [5.724, 2.92, 5.284], [4.991, 1.542, 12.004], [4.896, 10.037, 10.106], [4.803, -0.054, 11.693], [7.44, 5.44, 11.202], [5.721, 6.97, 12.33], [7.448, 3.324, 8.805], [8.917, 4.85, 11.222], [1.737, 1.59, 7.876], [7.981, 1.95, 14.439], [8.158, 5.497, 5.669], [0.932, 2.723, 5.556], [3.029, 6.828, 5.876], [9.39, 4.857, 9.673], [8.532, 9.162, 10.933], [9.995, 9.21, 8.56], [9.821, 8.642, 10.064], [2.078, 3.504, 13.179], [6.322, 9.556, 6.074], [4.019, 7.942, 6.492], [8.679, 4.283, 8.347], [5.223, 5.804, 9.888], [9.966, 5.626, 12.151], [1.177, 5.092, 6.356], [6.14, 9.698, 7.691], [0.122, 8.522, 5.511], [0.878, 0.091, 12.494], [4.744, 5.787, 8.354], [5.435, 4.437, 5.738], [9.903, 0.354, 8.609], [5.867, 5.648, 11.394], [5.652, 0.36, 5.413], [0.051, 3.935, 6.134], [5.214, 4.316, 12.067], [9.838, 3.474, 7.529], [4.951, 2.966, 9.873], [8.956, 8.503, 7.547], [1.668, -0.065, 10.006], [1.87, 9.709, 11.447], [6.143, 2.381, 8.93], [4.578, 7.365, 7.928], [5.369, 8.294, 5.66], [9.338, 4.465, 5.18], [6.675, 8.196, 12.876], [8.583, 6.984, 5.269], [2.973, 9.179, 6.401], [0.394, 2.173, 10.151], [1.333, 9.26, 6.358], [5.412, 1.902, 7.575], [3.305, 10.047, 12.092], [9.041, 8.372, 5.925], [5.895, 9.607, 12.538], [1.845, 1.586, 6.257], [10.156, 1.772, 18.017], [5.596, 4.886, 7.301], [4.478, 2.995, 11.448], [6.268, 10.063, 9.241], [3.397, 1.702, 5.847], [8.819, 0.152, 11.486], [3.217, 5.222, 8.04], [0.969, 8.95, 7.915], [6.674, 5.241, 5.04], [6.858, 7.042, 21.358], [2.873, 2.642, 14.245], [10.814, 5.303, 21.732], [1.513, 5.549, 17.393], [10.03, 1.668, 11.771], [4.176, 1.93, 18.08], [2.756, 8.8, 21.779], [5.561, 8.791, 21.728], [3.074, 3.544, 19.955], [0.355, 3.555, 19.768], [9.754, 7.068, 16.09], [4.351, 5.222, 18.116], [2.756, 5.294, 21.773], [8.33, 0.045, 19.967], [6.856, 0.042, 21.355], [8.002, 8.796, 21.785], [5.542, 3.444, 17.704], [0.361, 0.046, 19.771], [4.53, 8.674, 18.123], [10.806, 1.807, 21.722], [3.08, 0.044, 19.964], [7.246, -0.352, 16.554], [5.611, 7.036, 19.77], [8.333, 7.049, 19.974], [5.503, 6.873, 17.633], [2.085, 3.113, 16.815], [8.1, 8.135, 12.075], [5.604, 3.541, 19.762], [2.75, 1.798, 21.774], [0.5, 2.892, 13.184], [0.391, -0.048, 17.588], [-0.024, 8.155, 13.786], [0.994, 9.756, 14.421], [0.363, 7.06, 19.779], [2.877, 3.205, 11.737], [8.327, 3.55, 19.962], [4.194, 5.293, 20.245], [7.997, 1.796, 21.773], [9.445, 5.299, 20.258], [1.607, 3.548, 21.352], [6.544, 1.293, 15.717], [5.61, 0.038, 19.767], [9.993, 10.043, 15.743], [5.559, 5.287, 21.724], [0.474, 3.716, 17.615], [7.367, 7.356, 16.989], [0.47, 7.122, 17.703], [8.366, 8.693, 15.904], [5.555, 1.794, 21.721], [7.013, 2.09, 17.437], [2.505, 8.625, 14.626], [1.612, 7.049, 21.362], [1.607, 0.048, 21.356], [4.306, 7.17, 16.09], [4.196, 8.795, 20.25], [8.002, 5.292, 21.783], [9.44, 1.8, 20.248], [7.135, 8.258, 14.4], [10.812, 8.807, 21.742], [4.191, 1.795, 20.244], [1.93, 0.343, 16.124], [5.142, 2.865, 15.771], [9.782, 3.902, 15.96], [9.04, 3.542, 14.144], [4.607, 0.221, 15.715], [6.852, 3.543, 21.35], [3.53, 9.0, 16.367], [9.449, 8.799, 20.262], [3.081, 7.047, 19.967], [8.401, 5.549, 16.434], [7.957, 5.056, 14.521], [9.564, 5.348, 18.155], [9.632, 8.91, 18.098], [6.912, 0.269, 18.351], [0.927, 6.779, 12.81], [6.716, 5.028, 17.295], [1.945, 5.156, 13.37], [3.366, 1.853, 16.067], [3.143, 5.411, 16.6], [1.673, 8.1, 11.505], [1.735, 8.695, 17.456]]}, "run_times": ["melt and quench of 2 cells with the learned potential PET-MAD, 64 runs (153 atoms): 2,410 to 6,810 s each on 4 vCPUs (AMD EPYC, Intel Xeon).", "r²SCAN relaxation, 128 runs (153 atoms): 100 to 807 s each on 16 vCPUs (AMD EPYC, Intel Xeon).", "HSE06 single point, 4 runs (153 atoms): 536 to 932 s each on 16 vCPUs (AMD EPYC, Intel Xeon)."]}